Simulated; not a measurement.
{"formula": "Sr4Ru3O10", "space_group": "Cmce", "property": "surface energy and work function", "of": {"face": "(1 1 0)", "termination": "O (out of RuO), with SrO2 at 0.80 Å, Ru (out of RuO) at 1.15 Å and SrO2 at 1.53 Å beneath it as cut"}, "method": {"name": "r²SCAN on a slab", "program": "dft", "known_error": "In our r²SCAN tests on four faces of Fe and Ni, work functions were 0.25 to 1.0 eV too low, and Fe's mean surface energy matched measurement; other magnets' are untested."}, "notes": ["The slab was started in the crystal's magnetic order, and no other was tried at the face.", "The surface stress is rough: in our test on one face of a metal, it went from 0.8 to 1.9 N/m with the mesh and the thickness.", "The moments are sizes, for each element's outermost atoms, however deep those lie. Each is within a sphere whose radius is about 0.4 of its atom's shortest bond, so a change in that bond at the face changes the value by that alone.", "The cut isn't flat, but goes round some atoms.", "The cut breaks 27.3 Sr–O (2.46 to 3.06 Å) and 7.5 Ru–O (1.97 to 1.98 Å) bonds per nm², for the two new faces together.", "The slab is bare and stoichiometric. A learned potential (PET-OMat) chose its cut and starting positions, from which r²SCAN relaxed it. A reconstruction may have been missed, and no other thickness was tried.", "The remaining notes are on the crystal's structure and ground state.", "Without a U, r²SCAN can turn an insulating oxide or halide with moments into a metal.", "r²SCAN can give a metal moments that are too large, or that the real one lacks, and can choose the wrong order."], "caution": "The crystal's structure or ground state is in some doubt; see the notes after the results.", "structure": {"cell": {"a": 28.709, "b": 5.509, "c": 5.509}, "sites": [["Sr", "8d", 0.2961, 0, 0], ["Sr", "8d", 0.4303, 0, 0], ["Ru", "4a", 0, 0, 0], ["Ru", "8d", 0.1401, 0, 0], ["O", "8d", 0.0686, 0, 0], ["O", "8d", 0.2103, 0, 0], ["O", "8f", 0, 0.2031, 0.2969], ["O", "16g", 0.1389, 0.2145, 0.7146]], "relaxed_in": "r²SCAN", "starting_structure": "a measured one from the Crystallography Open Database", "slab": {"atoms": 68, "thickness_A": 10.8, "surface_cell": {"a": 5.51, "b": 14.62, "gamma": 90.0}}}, "values": {"surface_energy_J_per_m2": 1.38, "work_function_eV": 3.79, "tensile_surface_stress_averaged_over_directions_N_per_m": 0.4, "outer_atoms_move_out_from_slab_middle_A": {"O": -0.08}, "moment_within_spheres_of_topmost_atoms_μB": {"Ru": 1.09}, "their_moment_within_spheres_in_the_crystal_μB": {"Ru": 1.07}}, "ground_state": {"method": "r²SCAN", "program": "dft", "energy_above_hull_meV_per_atom": 0, "magnetic_order": "ferromagnetic", "kind_of_order_is_decided_in_this_method": false}, "notes_on_the_results": {"notes": ["The remaining notes are on the crystal's structure and ground state.", "The magnetic order is undecided, since the lowest states are too close to rank with confidence.", "The ground state leaves out spin–orbit coupling, which is strong on Ru, and can change or remove the moments, and with them the order and any gap."]}, "run_times": {"this_property": ["The learned potential PET-OMat, first guess at the structure, which DFT may not use (34 atoms): 9 s on 4 vCPUs (AMD EPYC).", "The learned potential PET-OMat, screening and relaxations of candidate slabs, 4 runs: from 64 s (at most 96 atoms, 1 face) to 7.1 min (at most 160 atoms, 10 faces) on 16 vCPUs (AMD EPYC), summing to 12 min.", "r²SCAN relaxation in a fixed cell, 3 runs (spin-polarised, cell with vacuum): from 27 s (34 atoms, 49 k-points, 5 steps) to 6.4 min (68 atoms, 21 k-points, 7 steps) on 16 vCPUs (AMD EPYC), summing to 13 min.", "r²SCAN single point, 6 runs (spin-polarised): from 47 s (34 atoms, 100 k-points, cell with vacuum) to 6.0 min (68 atoms, 40 k-points, cell with vacuum) on 16 vCPUs (AMD EPYC), summing to 18 min.", "Together these used 11 vCPU-hours.", "These runs were for 3 cuts of its faces together."]}}